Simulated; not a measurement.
{"formula": "CaInMo2O8", "space_group": "I-4", "property": "phonon spectrum", "method": {"name": "harmonic phonons by finite displacements in r²SCAN+U", "program": "Our DFT code for the forces and phonopy 4.13 for the interpolation, with our own scripts for the force constants and sums", "known_error": "In our tests of r²SCAN, 11 of 136 crystals with a measured structure had an imaginary mode, and in 7 crystals whose lowest mode was at 20i to 73i cm⁻¹, VASP's lay within 9 cm⁻¹ of it."}, "notes": ["The force constants are from frozen waves at 6 distinct wavevectors, on a superlattice that is at least 10 Å across.", "Its magnetic state has less symmetry than its space group, as has any distortion that comes with it, which can split modes, and where it makes two kinds of one named point, the softer is listed.", "The LO–TO splitting is from Born charges and ε∞ found by perturbation theory in our DFT code with PBEsol+U, on the crystal as relaxed in PBEsol+U, with a U of 4.38 eV on Mo, so the longitudinal modes and the highest frequency are less sure than the rest.", "The optical frequencies at Γ are without the shift of the longitudinal modes.", "The zone's boundary is listed only where a wave doubles the cell.", "A negative frequency is an imaginary one.", "Wavevectors q are in the reciprocal axes of the conventional cell.", "The remaining notes are on the crystal's structure and ground state.", "The gap in r²SCAN+U may be too narrow, but a U on Mo or W can also open a gap in a crystal that is really a metal.", "r²SCAN+U can choose the wrong magnetic order, or give one to a crystal that really has none.", "A U can give moments to a compound with one d electron that really has none, as it does the metal SrVO₃, and VO₂, whose ions really pair."], "caution": "Some of these results are doubtful; see the notes after them.", "values": {"has_imaginary_modes": true, "most_imaginary_frequency_cm-1": -13, "most_imaginary_at": "q = (1/2, 0, 1/2)", "highest_frequency_cm-1": 880, "optical_frequencies_at_gamma_cm-1": [78, 112, 126, 126, 150, 150, 189, 192, 192, 212, 234, 243, 243, 261, 319, 340, 340, 346, 355, 355, 408, 408, 425, 438, 477, 622, 683, 683, 762, 773, 773, 805, 871], "highest_longitudinal_frequency_at_gamma_cm-1": 880, "frequencies_at_zone_boundary_cm-1": {"q = (1/2, 0, 1/2)": [-13, 71, 90, 123, 130, 144, 148, 158, 162, 171, 197, 202, 223, 229, 240, 248, 283, 297, 307, 336, 360, 361, 379, 415, 429, 431, 436, 446, 643, 671, 697, 757, 789, 800, 861, 872], "q = (0, 0, 1)": [-12, 54, 54, 71, 96, 96, 121, 156, 156, 184, 184, 194, 218, 218, 223, 255, 303, 303, 305, 330, 397, 397, 404, 406, 413, 414, 458, 458, 676, 676, 704, 762, 782, 782, 855, 870], "q = (1/2, 1/2, 0)": [86, 93, 98, 101, 105, 127, 134, 159, 166, 187, 196, 210, 210, 216, 244, 248, 310, 320, 324, 344, 346, 370, 379, 383, 403, 423, 446, 451, 657, 687, 707, 725, 797, 816, 831, 874]}, "dispersion_cm-1": {"(ζ, 0, 0)": {"ζ = 0": [0, 0, 0, 78, 112, 125, 140, 150, 181, 189, 192, 197, 212, 234, 243, 255, 261, 319, 340, 345, 346, 355, 385, 408, 409, 425, 438, 477, 622, 683, 730, 762, 773, 805, 871, 876], "ζ = 1/2*": [-24, 64, 95, 124, 131, 139, 148, 158, 166, 169, 191, 213, 222, 237, 238, 249, 262, 301, 309, 344, 352, 366, 393, 412, 417, 430, 434, 451, 644, 671, 696, 759, 780, 807, 860, 872], "ζ = 2/3*": [-34, 65, 95, 108, 118, 128, 137, 155, 162, 180, 188, 206, 217, 231, 238, 255, 281, 292, 303, 335, 372, 385, 396, 409, 418, 436, 441, 444, 644, 682, 686, 760, 778, 814, 854, 872], "ζ = 1": [-12, 54, 54, 71, 96, 96, 121, 156, 156, 184, 184, 194, 218, 218, 223, 255, 303, 303, 305, 330, 397, 397, 404, 406, 413, 414, 458, 458, 676, 676, 704, 762, 782, 782, 855, 870]}, "(ζ, ζ, 0)": {"ζ = 0": [0, 0, 0, 78, 112, 126, 140, 150, 166, 189, 192, 194, 212, 234, 243, 256, 261, 319, 340, 345, 346, 355, 394, 408, 410, 425, 438, 477, 622, 683, 732, 762, 773, 805, 871, 871], "ζ = 1/24*": [-9, 14, 23, 79, 112, 126, 141, 151, 167, 187, 192, 194, 212, 234, 244, 256, 260, 320, 340, 343, 347, 355, 395, 408, 410, 425, 437, 476, 622, 683, 731, 762, 774, 805, 871, 872], "ζ = 1/4*": [46, 56, 89, 99, 128, 135, 150, 157, 158, 177, 185, 204, 217, 235, 249, 258, 263, 311, 331, 334, 348, 361, 391, 406, 410, 422, 430, 462, 645, 689, 704, 747, 778, 811, 858, 874], "ζ = 1/2": [86, 93, 98, 101, 105, 127, 134, 159, 166, 187, 196, 210, 210, 216, 244, 248, 310, 320, 324, 344, 346, 370, 379, 383, 403, 423, 446, 451, 657, 687, 707, 725, 797, 816, 831, 874]}, "(0, 0, ζ)": {"ζ = 0": [0, 0, 0, 78, 113, 125, 126, 150, 150, 192, 192, 206, 212, 243, 243, 260, 305, 320, 340, 340, 346, 355, 355, 408, 408, 428, 465, 480, 683, 683, 694, 762, 773, 773, 851, 873], "ζ = 1/2*": [29, 33, 51, 61, 108, 112, 113, 153, 154, 187, 188, 194, 226, 232, 233, 258, 304, 311, 311, 324, 369, 386, 386, 409, 410, 423, 462, 471, 679, 680, 699, 762, 777, 778, 853, 871], "ζ = 1": [-12, 54, 54, 71, 96, 96, 121, 156, 156, 184, 184, 194, 218, 218, 223, 255, 303, 303, 305, 330, 397, 397, 404, 406, 413, 414, 458, 458, 676, 676, 704, 762, 782, 782, 855, 870]}}, "density_of_states": {"bin_width_cm-1": 50, "percent_of_modes": [2, 7, 11, 11, 11, 5, 9, 8, 11, 2, 0, 0, 2, 5, 3, 4, 4, 4], "percent_imaginary": 0.6}, "mean_frequency_cm-1": null, "zero_point_energy_meV_per_atom": null, "vibrational_entropy_J_per_K_mol_atoms": null, "isochoric_heat_capacity_J_per_K_mol_atoms": null}, "structure": {"cell": {"a": 5.094, "c": 11.222}, "sites": [["Ca", "2a", 0, 0, 0], ["In", "2c", 0, 0.5, 0.25], ["Mo", "2b", 0, 0, 0.5], ["Mo", "2d", 0, 0.5, 0.75], ["O", "8g", 0.1682, 0.2413, 0.4142], ["O", "8g", 0.186, 0.7572, 0.8302]], "relaxed_in": "r²SCAN+U (U = 2.7 eV on Mo)", "starting_structure": "a calculated one from the Alexandria database"}, "ground_state": {"method": "r²SCAN+U", "program": "our DFT code", "energy_above_hull_meV_per_atom": 60, "magnetic_order": "antiferromagnetic"}, "notes_on_the_results": {"notes": ["There are imaginary modes at 3 of the 6 wavevectors that were calculated. The lowest calculated mode is 13i cm⁻¹ at q = (1/2, 0, 1/2). It has 54% of its kinetic energy on Mo, 31% on O and 13% on In. O moves furthest. So the crystal would probably distort at 0 K, unless zero-point motion prevents it. Heat can make such a structure stable, which harmonic phonons can't show. The interpolation between the waves goes down to 46i cm⁻¹, which may be its own error.", "The sums over the modes don't count as values, since they need every mode to be real. With every imaginary mode, which is 0.6% of all, taken as a real one of the same size, the sums over the zone give a mean frequency of 364 cm⁻¹, a zero-point energy of 67.7 meV per atom, and at 298 K an entropy of 21.0 and a heat capacity of 18.9 J/(K·mol of atoms). The lowest gap in the spectrum runs from 480 to 622 cm⁻¹.", "The forces are those of its calculated antiferromagnetic order at 0 K.", "The dispersion's lines are in the reciprocal axes of the conventional cell, and run from Γ up to the wave that doubles the primitive cell. A point with * is interpolated, which is least sure for the lowest branches, and can make a real mode imaginary. At ζ = 0 the longitudinal modes have their shift for that direction. A mode with * that lies below the lowest calculated one may be the interpolation's own error. The moments make some equivalent directions unlike. Each line is only one of those, and its indices don't say which. Here the interpolation may well make the lowest modes too soft."]}, "run_times": {"this_property": ["Our DFT code, r²SCAN+U single point, 169 runs (spin-polarised): from 28 s (24 atoms, 96 k-points) to 4.0 min (48 atoms, 48 k-points) on 16 vCPUs, summing to 4.6 h.", "Our DFT code, PBEsol+U single point, 4 runs (24 atoms, spin-polarised): from 16 s (3×3×3 k-mesh, light settings) to 72 s (32 k-points) on 4 vCPUs (Intel Xeon), summing to 2.2 min.", "Our DFT code, PBEsol+U single point (24 atoms, 150 k-points, spin-polarised): 72 s on 16 vCPUs (Intel Xeon).", "Our DFT code, PBEsol+U search for the lowest filling of the orbitals, 2 runs (24 atoms, spin-polarised, light settings): 17 s (12 k-points) and 67 s (8 k-points) on 4 vCPUs (Intel Xeon).", "Our DFT code, PBEsol+U relaxation (24 atoms, 32 k-points, spin-polarised, 15 steps): 93 s on 16 vCPUs (Intel Xeon).", "Our DFT code, PBEsol+U single point with band energies, 3 runs (24 atoms, 150 k-points, spin-polarised): from 69 s (bands at 17 k-points) to 86 s (bands at 79 k-points) on 16 vCPUs (Intel Xeon), summing to 3.8 min.", "Our DFT code, PBEsol+U DFPT permittivity and Born charges with their ground state (24 atoms, 60 k-points, further k-points of its own for the field's response, spin-polarised): 3.4 min on 16 vCPUs (Intel Xeon).", "phonopy, phonon spectrum and thermal properties from given force constants (12 atoms): 18 s on 4 vCPUs (Intel Xeon).", "phonopy, phonon density of states from given force constants (12 atoms): 8 s on 4 vCPUs (Intel Xeon).", "phonopy, phonon dispersion from given force constants (12 atoms): 2 s on 4 vCPUs (Intel Xeon).", "Together these used 77 vCPU-hours."]}}